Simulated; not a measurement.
{"material": "I4/mmm In(001) on F-43m YPtSb(100)", "family": "metals on semiconductors and insulators", "design": {"substrate": "YPtSb", "film": "In", "fit": 1}, "method": "One abrupt interface between two stoichiometric slabs in vacuum, at 0 K, with the film strained to the substrate. Indices are on the axes of each space group's standard setting. Each crystal was relaxed beforehand in r²SCAN+rVV10 in VASP. The learned potential PET-MAD ranked its faces and endings, and with D3 chose the arrangement, and but for magnetic metals and some other magnets set the film's thinning and inner displacements and each slab's far face, which DFT holds as they are. r²SCAN+rVV10 in our DFT code (PAW, 480 eV, dipole correction) relaxed up to 6 Å on each side of the interface, and the same atoms of each slab alone, for up to three pairs of endings. The values are those of the pair with the highest work of separation less the cost of its two cuts, which is the potential's less what the bare slabs gain in DFT. Band edges are those of the unstrained bulk crystals in HSE06, plus any spin–orbit shift from r²SCAN in VASP, lined up by the atoms' potentials in each slab's middle, and followed to the interface along any field there.", "check_against_measurements": {"summary": "The barriers were compared with published measurements on 249 pairs, whatever face was measured and with a pair's two barriers related by its measured gap, and were 0.45 eV off for electrons and 0.53 for holes (root mean square), with the largest misses on wide gaps. Their differences between two substrates under one metal beat predicting none, though for electrons only narrowly without the gaps of over 5 eV, but those between two metals on one substrate didn't: they were 0.44 eV off against 0.38, though 70% of those measured at 0.2 eV or more had the right sign. The works were compared with those of 62 pairs, mostly from liquid drops on ceramics or glass and then raised by 28% (the median by which the solid metals' calculated surface energies exceed their liquids' measured surface tensions), and were 0.76 J/m² too high on average, most of all on nitrides, SiC and diamond, and their differences were worse than predicting none (1.04 against 0.54 J/m²). The dipole is unchecked. Where two metals' barriers were calculated to differ by 0.65 eV or more, the measured difference was typically a third of that, so a ranking of metals is the calculation's, and may not hold in real contacts. The 25 electron barriers that were calculated at 0.6 eV or less, with 1.5 eV or more for holes, were 0.5 eV too low on average. About a fifth of the library was added after this comparison: most of its magnets, ordered alloys and semimetals, every crystal of over 24 atoms, and those with Pr, Nd or a noble gas. Eleven electron barriers with those metals, seven of them Cr's, were then 0.77 eV off, or 0.43 without Cr on BN, which was 2.2 eV too low. Three more were stopped unfinished.", "properties": {"electron barrier": {"bar": "missed, with an error in a change of substrate of 0.63 eV, against a bar of 0.40 and 1.31 for predicting no change", "least_change_taken_as_resolved": "0.65 eV"}, "hole barrier": {"bar": "missed, with an error in a change of substrate of 0.80 eV, against a bar of 0.40 and 1.71 for predicting no change", "least_change_taken_as_resolved": "0.8 eV"}}, "failed": {"a barrier's change between two metals on one substrate": "an error of 0.44 eV, against a bar of 0.40 and 0.38 for predicting no change", "work of separation": "an error in a change of 1.04 J/m², against a bar of 0.45 and 0.54 for predicting no change"}}, "warnings": ["Nothing tests how far the two crystals would react in time, or whether this interface could be grown. Other faces, endings or oxygen contents can give very different values."], "caution": "Some of these results are doubtful; see the notes after them.", "substrate": {"formula": "YPtSb", "space_group": "F-43m", "face": "(100)", "cells_in_the_ending": 2, "outer_planes_before_relaxing": "Pt, Y₂Sb₂ at 1.6 Å", "on_the_relaxed_bare_face": "each element's outermost atom lies at a depth of 0.0 Å for Pt, 1.0 Å for Sb and 1.1 Å for Y", "hse06_gap_eV": 0.64, "r2scan_rvv10_gap_without_spin_orbit_coupling_eV": 0.53, "spin_orbit_coupling_included": true, "bare_ionisation_energy_eV": 3.83, "bare_electron_affinity_eV": 3.18}, "film": {"formula": "In", "space_group": "I4/mmm", "face": "(001)", "cells_in_the_ending": 1, "outer_planes_before_relaxing": "In, In at 2.4 Å", "note": "The lattice lengths are the unstrained crystal's, and the bare levels the strained film's.", "bare_work_function_eV": 4.03}, "fit": "4 cells of In(001) on 2 of YPtSb(100), with [010] along [001], in 43.1 Å² and 62 atoms; the film is strained by −0.7% and −0.7% in the plane and +2.0% along its normal", "values": {"electron_barrier_eV": 0.64, "hole_barrier_eV": 0.0, "work_of_separation_J_per_m2": 1.49, "shortest_distance_across_A": 2.82, "interface_dipole_eV": 0.21}, "standard_errors": {}, "definitions": {"electron_barrier_eV": "The substrate's conduction edge less the Fermi level.", "hole_barrier_eV": "The Fermi level less the substrate's valence edge.", "work_of_separation_J_per_m2": "The energy to part the interface into two relaxed slabs, with the film still strained.", "shortest_distance_across_A": "The shortest distance between an atom of the substrate and one of the film.", "interface_dipole_eV": "How far joining raises the film's levels against the substrate's, from where a common vacuum level puts them."}, "search": ["the learned potential PET-MAD, with D3's dispersion, relaxed 32 placings, and has a work of separation of 1.53 J/m² for this one", "YPtSb(100) is made neutral by a partly filled outer plane, and ends, before relaxing and in 2 cells of its face, in Pt, Y₂Sb₂ at 1.6 Å"], "other_endings": [], "bonding": "shortest distance across 2.82 Å (In–Pt, the film's atom first); contacts within 1.17 times their covalent radii and 0.7 Å of both atoms' shortest: In–Pt 9.3 per nm² at 2.82–2.86 Å, In–Sb 4.6 per nm² at 3.06 Å, In–Y 4.6 per nm² at 3.24 Å", "structure": {"cell_A": [[4.643, 4.643, 0.0], [-4.643, 4.643, 0.0], [0.0, 0.0, 48.0]], "symbols": "Pt Y Sb Y Sb Pt Pt Y Sb Y Sb Pt Pt Y Sb Y Sb Pt Pt Y Sb Y Sb Pt Pt Y Sb Y Sb Pt Pt Y Sb Y Sb Pt Pt Y Sb Y Sb Pt In In In In In In In In In In In In In In In In In In In In", "substrate_atoms": 42, "positions_from_the_learned_potential_A": [[0.0, 2.33, 7.26], [0.0, 9.17, 8.41], [2.26, 6.97, 8.35], [0.0, 4.76, 8.41], [-2.25, 6.97, 8.35], [2.32, 4.65, 10.03], [-2.32, 4.65, 10.03], [2.32, 2.32, 11.67], [0.0, 4.65, 11.67], [-2.32, 2.32, 11.67], [-4.64, 4.64, 11.67], [0.0, 2.32, 13.3], [0.0, 6.96, 13.3], [4.64, 4.64, 14.94], [-2.32, 2.32, 14.94], [0.0, 4.64, 14.94], [2.32, 2.32, 14.94], [2.32, 4.64, 16.58], [-2.32, 4.64, 16.58], [2.32, 2.32, 18.22], [0.0, 4.64, 18.22], [-2.32, 2.32, 18.22], [0.0, 0.0, 18.22], [-0.0, 2.32, 19.86], [0.0, 6.96, 19.86], [4.64, 4.64, 21.5], [-2.32, 2.32, 21.5], [0.0, 4.64, 21.5], [-2.32, 6.96, 21.5], [2.32, 4.64, 23.14], [-2.32, 4.64, 23.14], [-2.32, 6.96, 24.75], [0.01, 4.64, 24.79], [-2.32, 2.33, 24.75], [4.64, 4.64, 24.79], [-0.0, 2.32, 26.42], [-0.0, 6.96, 26.42], [4.49, 4.64, 28.11], [-2.32, 2.42, 27.97], [0.16, 4.64, 28.11], [-2.32, 6.86, 27.97], [-2.31, 4.66, 29.74], [-2.3, 2.46, 40.74], [0.02, 2.46, 38.35], [-2.3, 2.46, 35.98], [0.04, 2.4, 33.53], [2.33, 6.78, 30.99], [0.02, 4.78, 40.74], [2.35, 4.78, 38.35], [0.02, 4.79, 35.98], [2.32, 4.78, 33.69], [-0.01, 4.7, 31.38], [0.02, 0.14, 40.74], [-2.3, 4.78, 38.35], [0.02, 0.14, 35.98], [-2.31, 4.72, 33.57], [0.02, 0.05, 31.38], [2.35, 2.46, 40.74], [0.02, 7.1, 38.35], [2.35, 2.46, 35.98], [-0.03, 7.06, 33.54], [2.33, 2.58, 30.97]], "relaxed_positions_A": [[0.0, 2.33, 7.26], [0.0, 9.17, 8.41], [2.26, 6.97, 8.35], [0.0, 4.76, 8.41], [-2.25, 6.97, 8.35], [2.32, 4.65, 10.03], [-2.32, 4.65, 10.03], [2.32, 2.32, 11.67], [0.0, 4.65, 11.67], [-2.32, 2.32, 11.67], [-4.64, 4.64, 11.67], [0.0, 2.32, 13.3], [0.0, 6.96, 13.3], [4.64, 4.64, 14.94], [-2.32, 2.32, 14.94], [0.0, 4.64, 14.94], [2.32, 2.32, 14.94], [2.32, 4.64, 16.58], [-2.32, 4.64, 16.58], [2.32, 2.32, 18.22], [0.0, 4.64, 18.22], [-2.32, 2.32, 18.22], [0.0, 0.0, 18.22], [0.0, 2.32, 19.86], [0.0, 6.96, 19.86], [4.64, 4.64, 21.5], [-2.32, 2.32, 21.5], [0.0, 4.64, 21.5], [-2.32, 6.96, 21.5], [2.32, 4.64, 23.14], [-2.32, 4.64, 23.14], [-2.32, 6.96, 24.76], [0.01, 4.64, 24.8], [-2.32, 2.33, 24.76], [4.63, 4.64, 24.81], [0.0, 2.32, 26.43], [0.0, 6.97, 26.43], [4.46, 4.65, 28.16], [-2.32, 2.41, 27.98], [0.18, 4.64, 28.16], [-2.32, 6.88, 27.98], [-2.32, 4.65, 29.68], [-2.3, 2.44, 40.84], [0.02, 2.43, 38.45], [-2.3, 2.44, 36.08], [0.06, 2.42, 33.57], [2.32, 6.81, 31.03], [0.02, 4.76, 40.84], [2.34, 4.75, 38.45], [0.02, 4.76, 36.08], [2.32, 4.8, 33.73], [-0.02, 4.69, 31.38], [0.02, 0.11, 40.84], [-2.3, 4.75, 38.45], [0.02, 0.12, 36.08], [-2.32, 4.7, 33.66], [0.03, 0.05, 31.38], [2.34, 2.44, 40.84], [0.02, 7.07, 38.45], [2.34, 2.44, 36.08], [-0.05, 7.06, 33.57], [2.32, 2.53, 31.02]], "largest_force_eV_per_A": 0.012}, "notes_on_the_results": {"known_limit": "Against measurements of liquid metals on crystals with a gap, this method's works of separation did worse than predicting no change. They are those of ideal, clean faces, and can be many times the measured ones, above all on diamond, SiC and nitrides. Our DFT code often warns that a k-mesh, which is shifted off Γ, lacks the crystal's symmetry. For 107 bulk crystals with that warning, the HSE06 gaps were within 0.1 eV of VASP's. Its effect on the slabs is untested. ", "warnings": ["YPtSb's bare levels, and so the dipole, are those of its partly filled plane, and may be far from a real surface's. So may the line-up, where the crystals hardly bond.", "The calculated cell of In differs in shape from its measured one by over 5%, so the fit and the strains may not be the real crystal's."]}, "run_times": ["structure search with the learned potential PET-MAD and D3 (62 atoms): 83 s on 16 vCPUs (AMD EPYC).", "r²SCAN+rVV10 potentials and edges of a bulk crystal in our DFT code (3 atoms): 6 s on 16 vCPUs (AMD EPYC).", "HSE06 band edges of a bulk crystal in our DFT code (3 atoms): 9 s on 16 vCPUs (AMD EPYC).", "r²SCAN+rVV10 relaxation of a slab in our DFT code, 3 runs (20 to 62 atoms): 63 to 234 s each on 16 vCPUs (AMD EPYC, Intel Xeon).", "r²SCAN+rVV10 single point of a slab in our DFT code, 3 runs (20 to 62 atoms): 22 to 202 s each on 16 vCPUs (AMD EPYC)."]}